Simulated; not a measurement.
{"material": "amorphous SiO₂/largely crystalline HfO₂ with an oxide layer of 75% Pa and 25% Eu", "family": "dipole layers between amorphous silica and largely crystalline hafnia", "design": {"dopant": "Pa", "codopant": "Eu", "share": 25}, "added_cations_1e14_per_cm2": {"Eu": 1.81, "Pa": 5.44}, "method": "Learned potentials made this structure. NEP89 quenched the two films, and PET-MAD relaxed them, and then, with every mass set to 25 u, melted the middle of the stack at 5000 K, held it at 3200 K for 4.5 ps, cooled it to 1400 K in 9 ps and then to 100 K, and relaxed it. r²SCAN in VASP at 420 eV (PAW, Γ point, dipole correction) then relaxed it for up to 12 steps, towards 0.12 eV/Å. Atoms tagged 0 stayed where the potentials put them, and those tagged 2 moved as one body. A threshold shift is the vacuum step of a blank, which is the same stack with a layer of HfO₂, less this stack's. The learned potential is poor for open 4f shells, so it melted Y in place of Eu, and only the DFT relaxation tells the two apart. There Eu is trivalent, with its 4f electrons held in the core, so their levels are left out of the gap. Our DFT code has no PAW file of Eu, Gd or Yb with 4f in the core, so VASP calculated these cells. The undoped ones are our DFT code's.", "check_against_measurements": "This method missed its check: for six elements, differences between mean shifts were 0.32 V off, where 0.25 was allowed and predicting no change gives 0.44. That supports a large change's direction, and not its size. The other quantities are unchecked. No measured shift was compared for Eu. No measured shift was compared for Pa.", "limits": "There is no silicon channel, gate metal or fixed charge, and the layer was put at the interface by hand. The potentials have no explicit long-range electrostatics. PET-MAD's energies favour large dipoles more than r²SCAN's do, so it probably exaggerates differences between layers. The slab's free faces can set its gap. The melt's height is fixed by an assumed volume for each oxide, which the added thickness mostly repeats.", "note": "This is one small glass. Its step scatters from glass to glass by 0.6 to 1.2 V, depending on the layer, so only the mean of many is a prediction. A state's shares are of its weight inside VASP's PAW spheres, and another division would give other shares.", "zero_of_the_shifts": "The blank only adds HfO₂ to HfO₂, which should shift nothing, yet its vacuum step lies 0.26 ± 0.05 V from that of the stack with no layer, for an unknown cause. So the zero of these shifts is unsure by about that much, and those from the blank were mostly more negative than the measured ones.", "threshold_shift_of_all_cells_V": {"mean": -0.34, "standard_error": 0.055, "cells": 128, "mean_from_the_stack_with_no_layer": -0.075}, "r2SCAN": {"vacuum_step_hafnia_less_silica_eV": -1.722, "slab_gap_eV": 2.909, "highest_filled_state_shares": {"Si": 0.0, "O": 0.86, "Hf": 0.02, "Pa": 0.1, "Eu": 0.02}, "lowest_empty_state_shares": {"Si": 0.0, "O": 0.02, "Hf": 0.01, "Pa": 0.96, "Eu": 0.01}, "threshold_shift_V": 0.096, "largest_force_left_eV_per_angstrom": 0.632, "dopants": {"Eu": {"effective_coordination_number": 5.41, "oxygen_bond_angstrom": 2.375, "share_of_its_oxygens_on_Si": 0.5, "share_of_its_oxygens_on_Hf": 0.25}, "Pa": {"effective_coordination_number": 5.46, "oxygen_bond_angstrom": 2.188, "share_of_its_oxygens_on_Si": 0.33, "share_of_its_oxygens_on_Hf": 0.41}}, "Si_O_Si_bridges": 43, "oxygens_on_one_Si": 10, "O_O_bonds": 0}, "structure_from_the_learned_potentials": {"cell_angstrom": [10.5, 10.5, 30.0], "elements": "Si Si O O Si O O Si O Si Si Si O O O O Si Si O O O O Si O O O O O Si O Si O O O O O Si O Si O Si O O O O O O O O O Si O Si Si Si Si O Si O O O O O Si Si O O O O O O Si O O O O O O Hf O O O O O Hf O O Hf O Hf O O Hf O O O Hf Hf O Hf Hf O O Hf O O O O Hf Hf O Hf Hf Hf O O O O Hf O O O O O O O Hf O Hf Hf O O Hf O O O O Hf Hf Hf O Hf O O O O O O Pa O O O O O O Pa Pa O O O Pa O O Pa O Pa O Eu O Eu", "tags": "10011110111001011101001010100101101010011100011111101000111000010011101011221221211222222111112112122221121222212121111222111111212221212121112211111111111111111111111111", "positions_angstrom": [[4.669, 6.66, 13.887], [10.06, 7.42, 6.434], [2.42, 7.739, 7.573], [3.691, 8.107, 9.926], [9.522, 9.788, 13.693], [0.65, 3.425, 9.652], [6.22, 5.727, 10.259], [6.4, 3.985, 6.981], [5.759, 10.348, 10.826], [2.513, 1.595, 12.038], [8.433, 1.807, 12.213], [7.18, 6.887, 6.128], [9.618, 8.591, 7.486], [7.346, 2.768, 12.906], [2.889, 2.609, 8.497], [0.685, 9.356, 9.868], [0.478, 3.513, 11.265], [7.351, 4.625, 9.739], [6.654, 5.325, 6.038], [0.244, 4.992, 11.925], [2.307, 5.9, 5.777], [6.117, 7.909, 5.397], [5.356, 4.478, 10.94], [0.992, 3.598, 6.971], [3.983, 4.292, 10.146], [8.722, 7.001, 5.568], [10.024, 7.216, 10.726], [6.251, 1.048, 8.544], [8.091, 9.01, 7.851], [4.966, 4.291, 12.449], [3.432, 8.661, 8.423], [2.033, 0.874, 10.683], [2.055, 0.809, 13.349], [0.709, 1.144, 8.418], [6.497, 3.394, 10.427], [4.889, 4.062, 7.55], [9.427, 5.929, 11.514], [2.571, 5.163, 8.251], [4.986, 8.916, 6.022], [1.86, 7.854, 11.755], [1.544, 0.113, 9.351], [10.236, 9.257, 12.359], [0.806, 8.001, 5.53], [0.138, 6.085, 7.195], [6.625, 2.439, 6.399], [3.849, 9.464, 12.238], [7.969, 1.158, 10.792], [5.778, 5.596, 14.439], [9.82, 2.55, 11.818], [8.781, 4.992, 10.333], [3.451, 8.057, 11.531], [2.778, 10.134, 8.415], [0.453, 8.434, 11.183], [1.266, 2.675, 8.306], [3.678, 4.028, 8.617], [6.469, 0.862, 6.92], [4.298, 6.898, 12.29], [4.944, 0.15, 12.174], [0.733, 2.596, 15.209], [7.447, 4.266, 8.18], [7.717, 10.283, 6.864], [4.834, 8.659, 7.629], [3.55, 8.438, 5.336], [6.952, 0.335, 9.859], [1.484, 5.181, 7.025], [7.299, 7.582, 7.614], [1.874, 3.094, 12.046], [7.798, 9.537, 9.342], [8.776, 0.67, 13.331], [5.354, 0.035, 5.995], [4.152, 1.604, 12.048], [2.321, 7.546, 5.958], [10.016, 9.117, 18.84], [0.918, 7.804, 17.204], [3.654, 4.372, 24.613], [6.099, 7.866, 24.661], [10.223, 0.647, 20.468], [6.419, 6.114, 22.849], [7.536, 0.867, 23.129], [10.308, 3.882, 17.544], [3.698, 6.111, 22.653], [2.662, 2.651, 18.809], [2.558, 7.809, 21.042], [8.953, 9.614, 22.652], [7.536, 4.366, 23.135], [8.907, 7.867, 24.61], [3.653, 0.867, 24.604], [2.287, 7.864, 23.131], [6.094, 0.862, 24.654], [6.419, 7.701, 18.507], [7.726, 0.85, 20.97], [0.381, 2.977, 19.837], [8.887, 9.519, 20.535], [5.003, 0.691, 20.332], [8.9, 0.869, 24.605], [4.991, 8.101, 20.072], [1.342, 1.109, 19.31], [10.201, 6.114, 24.238], [10.273, 7.944, 20.955], [2.288, 4.366, 23.135], [4.952, 9.612, 24.232], [6.418, 2.617, 22.847], [1.173, 9.615, 22.851], [6.67, 4.403, 19.144], [5.454, 2.735, 18.95], [6.098, 4.362, 24.664], [5.302, 5.894, 18.804], [8.946, 2.62, 22.652], [4.95, 6.113, 24.24], [2.284, 0.866, 23.133], [3.697, 2.622, 22.654], [9.046, 6.283, 20.587], [7.539, 7.864, 23.134], [3.991, 2.74, 20.413], [1.168, 6.114, 22.844], [2.57, 0.993, 20.997], [8.014, 2.449, 18.894], [7.747, 7.843, 21.085], [1.414, 4.442, 18.657], [8.905, 4.372, 24.61], [3.7, 9.612, 22.648], [1.167, 2.615, 22.843], [5.688, 0.064, 17.46], [7.41, 9.507, 19.087], [2.641, 4.463, 20.732], [8.107, 4.34, 20.856], [9.137, 2.431, 20.556], [5.192, 4.408, 20.819], [10.2, 9.614, 24.24], [4.012, 6.1, 20.438], [0.849, 7.862, 24.66], [0.843, 0.866, 24.662], [4.949, 2.615, 24.239], [2.068, 5.127, 16.734], [0.848, 4.362, 24.661], [2.661, 6.446, 18.873], [3.656, 7.865, 24.603], [3.76, 9.6, 20.565], [10.198, 2.615, 24.237], [1.118, 7.846, 19.448], [8.52, 0.593, 16.821], [6.539, 0.949, 19.036], [6.423, 9.613, 22.841], [8.946, 6.117, 22.652], [3.548, 3.422, 14.63], [0.897, 0.663, 17.382], [0.219, 5.899, 19.501], [7.269, 4.417, 17.241], [5.521, 3.024, 14.079], [9.068, 4.814, 15.147], [5.751, 0.339, 13.55], [2.975, 9.273, 15.753], [4.085, 1.109, 15.564], [8.505, 6.321, 12.728], [7.641, 7.933, 16.805], [1.88, 0.859, 15.462], [8.746, 3.212, 16.388], [4.861, 7.941, 17.133], [2.293, 9.621, 19.182], [6.804, 2.402, 15.543], [5.224, 9.869, 15.591], [3.198, 6.404, 14.6], [7.797, 6.285, 19.053], [2.879, 7.242, 16.673], [8.582, 8.742, 14.503], [9.38, 9.348, 16.8], [5.366, 8.07, 14.392], [1.736, 4.441, 14.638], [0.107, 10.056, 14.91], [7.788, 6.555, 14.73]]}, "structure_after_r2SCAN": {"cell_angstrom": [10.5, 10.5, 30.0], "elements": "Si Si O O Si O O Si O Si Si Si O O O O Si Si O O O O Si O O O O O Si O Si O O O O O Si O Si O Si O O O O O O O O O Si O Si Si Si Si O Si O O O O O Si Si O O O O O O Si O O O O O O Hf O O O O O Hf O O Hf O Hf O O Hf O O O Hf Hf O Hf Hf O O Hf O O O O Hf Hf O Hf Hf Hf O O O O Hf O O O O O O O Hf O Hf Hf O O Hf O O O O Hf Hf Hf O Hf O O O O O O Pa O O O O O O Pa Pa O O O Pa O O Pa O Pa O Eu O Eu", "tags": "10011110111001011101001010100101101010011100011111101000111000010011101011221221211222222111112112122221121222212121111222111111212221212121112211111111111111111111111111", "positions_angstrom": [[4.799, 6.634, 13.837], [10.06, 7.42, 6.434], [2.42, 7.739, 7.573], [3.777, 8.078, 9.89], [9.844, 9.867, 13.692], [0.618, 3.447, 9.632], [6.209, 5.673, 10.315], [6.4, 3.985, 6.981], [5.766, 10.347, 10.811], [2.524, 1.645, 11.975], [8.432, 1.761, 12.178], [7.18, 6.887, 6.128], [9.618, 8.591, 7.486], [7.275, 2.61, 12.914], [2.889, 2.609, 8.497], [0.762, 9.302, 9.881], [0.447, 3.543, 11.242], [7.341, 4.595, 9.752], [6.654, 5.325, 6.038], [0.2, 5.003, 11.985], [2.307, 5.9, 5.777], [6.117, 7.909, 5.397], [5.353, 4.402, 10.967], [0.992, 3.598, 6.971], [3.986, 4.263, 10.153], [8.722, 7.001, 5.568], [9.986, 7.257, 10.844], [6.251, 1.048, 8.544], [8.091, 9.01, 7.851], [4.935, 4.17, 12.48], [3.432, 8.661, 8.423], [2.048, 0.89, 10.652], [1.988, 0.915, 13.295], [0.709, 1.144, 8.418], [6.505, 3.341, 10.428], [4.889, 4.062, 7.55], [9.368, 5.942, 11.565], [2.571, 5.163, 8.251], [4.986, 8.916, 6.022], [1.971, 7.64, 11.657], [1.544, 0.105, 9.344], [10.642, 9.272, 12.449], [0.806, 8.001, 5.53], [0.138, 6.085, 7.195], [6.625, 2.439, 6.399], [3.857, 9.404, 12.207], [8.006, 1.151, 10.734], [5.802, 5.462, 14.412], [9.784, 2.594, 11.817], [8.763, 5.008, 10.36], [3.549, 7.978, 11.483], [2.778, 10.134, 8.415], [0.585, 8.369, 11.197], [1.266, 2.675, 8.306], [3.678, 4.028, 8.617], [6.469, 0.862, 6.92], [4.474, 6.859, 12.23], [4.954, 0.096, 12.162], [0.462, 2.809, 15.083], [7.447, 4.266, 8.18], [7.717, 10.283, 6.864], [4.834, 8.659, 7.629], [3.55, 8.438, 5.336], [6.957, 0.327, 9.845], [1.484, 5.181, 7.025], [7.299, 7.582, 7.614], [1.877, 3.143, 11.958], [7.787, 9.52, 9.339], [8.904, 0.573, 13.192], [5.354, 0.035, 5.995], [4.162, 1.56, 12.074], [2.321, 7.546, 5.958], [10.266, 9.686, 18.685], [1.067, 8.305, 17.086], [3.879, 4.92, 24.416], [6.324, 8.415, 24.464], [10.413, 1.21, 20.265], [6.644, 6.663, 22.652], [7.761, 1.415, 22.932], [10.567, 4.14, 17.515], [3.923, 6.66, 22.456], [2.899, 3.2, 18.696], [2.765, 8.332, 20.851], [9.178, 10.162, 22.455], [7.762, 4.914, 22.938], [9.132, 8.415, 24.413], [3.878, 1.416, 24.407], [2.513, 8.412, 22.934], [6.319, 1.41, 24.457], [6.562, 8.267, 18.424], [7.931, 1.414, 20.776], [0.633, 3.527, 19.834], [9.126, 10.075, 20.365], [5.215, 1.219, 20.114], [9.126, 1.417, 24.408], [5.177, 8.626, 19.945], [1.567, 1.66, 19.182], [10.426, 6.662, 24.041], [10.473, 8.48, 20.76], [2.513, 4.914, 22.938], [5.178, 10.16, 24.035], [6.643, 3.165, 22.65], [1.398, 10.163, 22.654], [6.916, 4.945, 18.88], [5.723, 3.267, 18.759], [6.323, 4.91, 24.467], [5.551, 6.409, 18.66], [9.172, 3.168, 22.456], [5.175, 6.661, 24.043], [2.509, 1.415, 22.936], [3.922, 3.171, 22.457], [9.234, 6.836, 20.4], [7.764, 8.412, 22.937], [4.255, 3.268, 20.24], [1.394, 6.662, 22.647], [2.805, 1.526, 20.834], [8.261, 2.957, 18.647], [7.957, 8.395, 20.901], [1.594, 4.939, 18.613], [9.13, 4.92, 24.413], [3.926, 10.16, 22.451], [1.392, 3.163, 22.646], [5.827, 0.348, 17.416], [7.685, 10.04, 18.941], [2.86, 5.014, 20.581], [8.301, 4.886, 20.616], [9.329, 2.979, 20.364], [5.403, 4.931, 20.618], [10.425, 10.162, 24.043], [4.224, 6.618, 20.269], [1.074, 8.41, 24.463], [1.069, 1.415, 24.465], [5.175, 3.163, 24.042], [2.024, 5.566, 16.623], [1.073, 4.911, 24.464], [2.865, 6.927, 18.681], [3.882, 8.414, 24.406], [3.957, 10.146, 20.394], [10.424, 3.163, 24.04], [1.336, 8.385, 19.276], [8.782, 1.055, 16.675], [6.748, 1.434, 18.811], [6.649, 10.161, 22.644], [9.172, 6.665, 22.455], [3.11, 3.265, 14.674], [1.275, 1.238, 17.251], [0.406, 6.426, 19.347], [7.672, 5.022, 17.001], [5.485, 3.022, 14.171], [9.633, 5.124, 15.065], [5.847, 0.217, 13.498], [3.262, 9.465, 15.54], [4.412, 1.308, 15.34], [8.407, 6.283, 12.768], [7.559, 8.578, 16.632], [2.12, 1.437, 15.322], [9.061, 3.488, 16.314], [4.919, 8.316, 17.103], [2.472, 10.169, 19.07], [6.885, 2.94, 15.553], [5.396, 9.903, 15.569], [3.292, 6.48, 14.5], [8.013, 6.884, 18.848], [2.957, 7.528, 16.461], [9.023, 8.741, 14.545], [9.544, 9.711, 16.696], [5.584, 7.963, 14.407], [1.39, 4.725, 14.448], [0.293, 10.369, 14.958], [7.861, 6.617, 14.865]]}, "run_times": ["melt and quench of 2 cells with the learned potential PET-MAD, 64 runs (170 atoms): 2,748 to 5,863 s each on 4 vCPUs (AMD EPYC, Intel Xeon).", "r²SCAN relaxation in VASP, 128 runs (170 atoms): 1,240 to 6,112 s each on 16 vCPUs (AMD EPYC, Intel Xeon).", "HSE06 single point in VASP, 4 runs (170 atoms): 1,778 to 3,280 s each on 16 vCPUs (AMD EPYC)."]}